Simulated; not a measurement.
{"property": "binding of a point defect to a dislocation", "host": "SiC", "host_structure": "zinc-blende", "dislocation": "90° Shockley partial", "burgers_vector": "1/6⟨112⟩, 1.78 Å long", "line": "⟨110⟩", "glide_plane": "{111}", "core": "Si core", "form": "glide set, with the double-period reconstruction", "defect": "Be in place of Si", "series": ["Substitutes for Si, and its vacancy, at the 90° Shockley partial (Si core; double period) in 3C-SiC, by defect", "Be in place of Si at the dislocations of 3C-SiC, by dislocation"], "definition": "The defect's energy in the perfect crystal less that at its best place found at the core, each over the same cell without it, so that a positive value means attraction. The defect is defined by the atoms added and removed, and may take any shape. The main value has the Fermi level at the middle of each method's own gap, and on each side the charge that HSE06 makes stable there, among those found. The cores' own bands keep their filling.", "cell": "A periodic cell of 576 atoms, 12.3 Å long along the line, has two straight dislocations of opposite sign, joined by a ribbon of intrinsic stacking fault. Each lies 15 Å from the nearest other, and the cell was strained to cancel its mean stress, except along the line. The two cores are chemically unlike. One dislocation takes the defect.", "method": "Plane-wave PAW DFT in our DFT code, at 0 K, with no vibrations or spin–orbit coupling. Every run has a cutoff of 330 eV (the middle of its fade, and below the program's default for many elements) and Gaussian smearing of 0.01 eV. r²SCAN relaxed the structures, at its own lattice. The values in HSE06 and a dielectric-dependent r²SCAN hybrid (15.3% exact exchange, which is 1/ε∞ in r²SCAN) are single points on those. Each supercell's energy follows our DFT code's search for lower electronic states, magnetic ones included. The reference is a perfect supercell of 576 atoms with the same length along the line. Forces are under 0.02 eV/Å, at the k-point (¼, ¼, ¼). Charged cells have Kumagai and Oba's correction, with r²SCAN's static permittivity (a mean of 9.8), and the two cells are aligned by the potential at the atoms farthest from the cores. A charge counts only where our own test finds its carriers bound to the defect, and not spread through the cell or along a core. A carrier that only a hybrid's own relaxation would trap is missed.", "search": "At the core the learned potential PET-MAD made 64 relaxations, from unlike sites and from random leaps. At each charge of the main search another learned potential relaxed 44 starts. DFT relaxed 19 structures: the lowest of those and some sites picked for their strain or bonding, and at other charges its own lowest and some with a bond opened. The perfect crystal was searched likewise, with 5 in DFT.", "known_errors": "This kind of calculation missed its small check against measurements. In Si, r²SCAN binds neutral O 44% and neutral B 90% more strongly than measured, and neutral Au 53% more weakly, though measurements average over sites. A weaker check of sites, mostly against images of nitride alloys, passed with 9 of 10: in eight cases in GaN, AlN and diamond (four from one experiment) r²SCAN puts the solute on the observed side of the core, as its size alone would, and in GaN it picks the dislocation that gathers more Al, but not the one that gathers more Mg. Binding energies in other hosts, and the charge levels, are unchecked. In 15 repeats, a cell with 1.8 times the atoms changed r²SCAN's binding by 0.025 eV (3%) on average, and by up to 0.08 eV (20%) for a charged dopant in GaAs. In 5, a longer line changed it by 0.016 eV (1%) on average. In 29 random cases, two searches from different seeds, one twice as wide and neither with exchanges of atoms, gave main values within 0.05 eV in 25. For a vacancy and an interstitial in SiC they differed by 0.6 and 0.7 eV (19 and 66%). In 6 cases the energy at some charge differed by over 0.1 eV, so the other charges and the levels are less sure. On 67 bindings in 14 semiconductors, r²SCAN in VASP differed by 0.024 eV (2%) on average, and at most by 0.18 eV (43%), for Cu in InP. That leaves out five in which VASP ended in another spin state, and those in which it gave no value. In 58 tests of r²SCAN, PBEsol and RPBE on small cells, these settings gave forces within 0.5% of those at 600 eV with the default cores.", "charge": {"at_the_core": 0, "in_the_perfect_crystal": -1}, "binding_energy_eV": {"r²SCAN": 2.82, "HSE06": 3.06, "dielectric-dependent r²SCAN hybrid": 2.94}, "agreement": "All find attraction. They span 0.24 eV, or 8% of their mean size.", "by_charge": {"+3": {"r²SCAN at the core": "3 C at 1.72–1.82 Å, 1.0 μB, but not stable while the clean core is neutral, so the core itself may hold these carriers", "r²SCAN in the perfect crystal": "not calculated"}, "+2": {"r²SCAN at the core": "3 C at 1.72–1.84 Å, 0.0 μB", "r²SCAN in the perfect crystal": "not calculated"}, "+1": {"r²SCAN at the core": "3 C at 1.74–1.82 Å, 1.0 μB", "r²SCAN in the perfect crystal": "not calculated"}, "0": {"r²SCAN at the core": "3 C at 1.75–1.82 Å, 0.0 μB", "r²SCAN in the perfect crystal": "3 C at 1.82 Å, 0.0 μB", "binding_eV": {"r²SCAN": 3.5, "HSE06": 3.92}}, "−1": {"r²SCAN at the core": "3 C at 1.79–1.85 Å, 1.0 μB, and metastable, as freeing carriers to a band gains 0.12 eV", "r²SCAN in the perfect crystal": "4 C at 1.83–2.27 Å, 1.0 μB"}, "−2": {"r²SCAN at the core": "3 C + 1 Si at 1.83–2.36 Å, 0.0 μB, but not stable while the clean core is neutral, so the core itself may hold these carriers", "r²SCAN in the perfect crystal": "4 C at 1.90 Å, 0.0 μB"}}, "charge_levels": {"about": "Transitions between the charges that count, in eV above the perfect crystal's valence edge, so with no shallow, hydrogen-like ones. HSE06 has only the charges that r²SCAN makes stable in or near its gap, at the core or in the crystal. The core's are given only within the window in which the clean core stays neutral, as judged by the clean array's bands and by opening a bond to trap two carriers.", "r²SCAN": {"crystal's_gap": 1.72, "in_the_perfect_crystal": {"0/−1": 0.18, "−1/−2": 0.92}, "window": [0.52, 1.72], "at_the_core": {"+1/0": 0.62}, "binding_eV_with_the_Fermi_level_at_the_window's_ends": [3.26, 1.16]}, "HSE06": {"crystal's_gap": 2.23, "in_the_perfect_crystal": {"0/−1": 0.25, "−1/−2": 1.24}, "window": [0.64, 2.23], "at_the_core": {"+2/+1": 0.91, "+1/0": 0.92}, "binding_eV_with_the_Fermi_level_at_the_window's_ends": [4.08, 0.95]}}, "by_place": {"about": "r²SCAN's binding at each unlike place that it relaxed, with the charge 0 there and in the perfect crystal. It leaves out 1 where the defect didn't hold that charge or the other dislocation changed, which may be lower.", "columns": ["x from the core's middle (Å)", "y", "the clean site's volume (% over the crystal's)", "nearest atoms", "binding (eV)"], "rows": [[-0.4, 0.8, 10.9, "3 C at 1.75–1.82 Å", 3.5], [-0.2, 0.8, 11.7, "3 C at 1.76–1.83 Å", 3.5], [2.4, 0.8, 13.9, "3 C at 1.76–1.79 Å", 3.23], [-1.2, 3.2, -5.2, "4 C at 1.83–1.90 Å", 1.26]]}, "structures_in_r²SCAN": {"about": "Of the main states. Atoms are given in Å from the guest, with z along the line, and at the core y normal to {111}. The crystal's nearest neighbours are 1.89 Å apart. A Löwdin charge depends on its basis, and suits only a comparison of the two places.", "clean_core": {"period_ang": 6.16, "in_6.16_ang_of_line": {"rings_of_3_4_5_or_7_atoms": {"5": 4, "7": 8}, "atoms_without_their_four_usual_neighbours": {"Si bonded to 3 C and 1 Si": 4}}, "shortest_and_longest_bonds_ang": {"Si–C": [1.84, 2.04], "Si–Si": [2.34, 2.34]}, "least_and_greatest_bond_angle_deg": [94, 134]}, "at_the_core": {"ang_from_the_core's_middle": 0.9, "side": "the extra half-plane's (compressed)", "clean_site's_Voronoi_volume_percent_over_the_crystal's": 10.9, "clean_site's_neighbours": {"C": 3, "Si": 1}, "electron's_potential_energy_at_the_clean_site_over_the_far_atoms'_eV": 0.28, "nearest_atoms": "3 C at 1.75–1.82 Å", "ang_off_its_site": 0.42, "host_atoms_that_moved_over_0.3_bonds": 0, "Lowdin_charge_e": 1.49, "moment_added_to_the_cell_muB": 0.0, "atoms": ["Be 0.00 0.00 0.00", "C 0.07 1.75 0.05", "C -0.53 -0.85 1.49", "C 0.34 -0.77 -1.62", "Si 2.33 -0.16 -1.42", "Si -2.25 -0.20 1.62", "Si -2.39 -0.10 -1.48", "Si 0.42 -0.05 2.82", "Si -0.74 2.34 -1.49", "Si -0.78 2.37 1.56", "Si 1.78 2.36 0.08", "Si 0.12 -2.64 -1.51", "Si 2.51 -0.04 1.78", "Si -0.07 -2.67 1.56", "C -3.07 -0.85 0.06", "C 3.10 -0.82 0.15", "C -2.50 1.72 -1.49"]}, "in_the_perfect_crystal": {"nearest_atoms": "4 C at 1.83–2.27 Å", "ang_off_its_site": 0.23, "host_atoms_that_moved_over_0.3_bonds": 0, "Lowdin_charge_e": 1.49, "moment_added_to_the_cell_muB": 1.0, "guest's_Hirshfeld_moment_muB": 0.05, "charge_correction_eV": 0.09, "atoms": ["Be 0.00 0.00 0.00", "C 0.11 1.81 0.19", "C -1.67 -0.71 0.19", "C 1.00 -0.71 -1.35", "C 1.07 -0.76 1.85", "Si -2.54 -0.09 -1.33", "Si -0.77 2.42 -1.33", "Si 0.12 -0.08 -2.86", "Si -2.54 -0.08 1.70", "Si 1.85 2.42 0.18", "Si -1.66 -2.55 0.18", "Si -0.77 2.42 1.70", "Si 0.99 -2.56 -1.35", "Si 2.74 -0.08 -1.35", "Si 2.78 -0.06 1.71", "Si 0.99 -2.60 1.71", "Si 0.09 -0.06 3.27"]}}, "run_times": ["r²SCAN relaxation of the host alone in the dipole's cell, with a search for lower electronic states, in our DFT code (576 atoms): 19 s on one H100.", "a search of a defect's sites and shapes, with the learned potential PET-MAD, 2 runs (576 atoms): 193 to 481 s each on 16 vCPUs (AMD EPYC).", "r²SCAN relaxation of the defect in the dipole's cell, with a search for lower electronic states, in our DFT code, 19 runs (576 atoms): 19 to 64 s each on one H100.", "relaxations with a learned potential, and not DFT, 10 runs (576 atoms): 5 to 16 s each on one shared H100.", "HSE06 single point of the defect in the dipole's cell, with a search for lower electronic states, in our DFT code, 6 runs (576 atoms): 29 to 33 s each on one H100.", "HSE06 single point of the host alone in the dipole's cell, with a search for lower electronic states, in our DFT code (576 atoms): 29 s on one H100.", "r²SCAN relaxation of carriers that the clean core traps, in the dipole's cell, with a search for lower electronic states, in our DFT code, 2 runs (576 atoms): 20 to 21 s each on one H100.", "HSE06 single point of carriers that the clean core traps, in the dipole's cell, with a search for lower electronic states, in our DFT code (576 atoms): 29 s on one H100.", "dielectric-dependent r²SCAN hybrid single point of the defect in the dipole's cell, with a search for lower electronic states, in our DFT code (576 atoms): 40 s on one H100.", "dielectric-dependent r²SCAN hybrid single point of the host alone in the dipole's cell, with a search for lower electronic states, in our DFT code (576 atoms): 43 s on one H100.", "r²SCAN relaxation of the host alone in the perfect supercell, with a search for lower electronic states, in our DFT code (576 atoms): 245 s on 16 vCPUs (AMD EPYC).", "r²SCAN relaxation of the defect in the perfect supercell, with a search for lower electronic states, in our DFT code, 5 runs (576 atoms): 19 to 60 s each on one H100.", "HSE06 single point of the defect in the perfect supercell, with a search for lower electronic states, in our DFT code, 3 runs (576 atoms): 29 to 105 s each on one H100.", "HSE06 single point of the host alone in the perfect supercell, with a search for lower electronic states, in our DFT code (576 atoms): 29 s on one H200.", "dielectric-dependent r²SCAN hybrid single point of the defect in the perfect supercell, with a search for lower electronic states, in our DFT code (576 atoms): 38 s on one H100.", "dielectric-dependent r²SCAN hybrid single point of the host alone in the perfect supercell, with a search for lower electronic states, in our DFT code (576 atoms): 36 s on one H200."]}